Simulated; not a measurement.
{"series": "The 180° wall on (100), in PbTiO₃, a bulk crystal with a and b held at SrTiO₃'s measured lattice constant (doi:10.1007/s002690000103) and c relaxed, as in an epitaxial film, with a defect at (0.5, 0.5, 0.5) and (0.5, 0.5, 0) of the non-polar parent's cell, in a supercell of 180 sites", "what_changes": "the defect", "about": "These values are gathered from the members' own records, and the series may have further members that aren't given here. A pair of members is compared in the methods that have both. The methods disagree on it if two put it in opposite orders, each by more than any stated margin, and it's otherwise too close to tell if one is within that margin. Signs are counted likewise. A percentage is null where the mean size is within the margin. Agreement between methods doesn't show that they're right.", "quantities": [{"quantity": "the defect's binding energy to the wall, in eV", "methods_and_checks": ["Plane-wave PAW DFT at 0 K in the DFT code. The structures are r²SCAN+rVV10's, and the other methods are single points on those. No measured binding energy was found. In cells of 1.5 to 2.25 times the area, those of 54 cases in wurtzites changed on average by 7% of their mean size (one more took another form), three in PbTiO₃ by 27% and nine in HfO₂ by 23%."], "members": [{"member": "Fe in place of Ti paired with a vacancy of O, with a charge of +1", "note": "Deep in A the defect shifted 1 of the rows beside it by over a third of a reversal. ", "r²SCAN+rVV10": 0.171, "r²SCAN": 0.178, "PBEsol": 0.156, "LDA": 0.185, "HSE06": 0.211}, {"member": "Mg in place of Ti paired with a vacancy of O, neutral", "note": "Deep in A the defect shifted 1 of the rows beside it by over a third of a reversal. ", "r²SCAN+rVV10": 0.054, "r²SCAN": 0.06, "PBEsol": 0.061, "LDA": 0.073, "HSE06": 0.083}, {"member": "Mn in place of Ti paired with a vacancy of O, neutral", "note": "In PBEsol the filled and empty levels of one structure lie only 0.02 eV apart, so its charges may not be where they are named. In LDA the filled and empty levels of one structure lie only 0.01 eV apart, so its charges may not be where they are named. Deep in A the defect shifted 1 of the rows beside it by over a third of a reversal. From 1 of its places all or part of the flat wall leant or moved, as it relaxed or in the search for lower forms.", "r²SCAN+rVV10": 0.043, "r²SCAN": 0.051, "PBEsol": 0.084, "LDA": 0.122, "HSE06": 0.063}], "agreement": {"margin": 0.02, "all methods": {"on_each_member's_sign": {"agree": 3, "disagree": 0}, "on_each_pair's_order": {"agree": 2, "disagree": 0, "too_close_to_tell": 1}}, "r²SCAN against r²SCAN+rVV10": {"on_each_member's_sign": {"agree": 3, "disagree": 0}, "on_each_pair's_order": {"agree": 2, "disagree": 0, "too_close_to_tell": 1}, "mean_difference": 0.007, "mean_absolute_difference_as_percent_of_the_mean_size": 7.8, "mean_absolute_difference_in_changes_between_members_as_percent_of_their_mean_size": 1.6}, "PBEsol against r²SCAN+rVV10": {"on_each_member's_sign": {"agree": 3, "disagree": 0}, "on_each_pair's_order": {"agree": 2, "disagree": 0, "too_close_to_tell": 1}, "mean_difference": 0.011, "mean_absolute_difference_as_percent_of_the_mean_size": 23.5, "mean_absolute_difference_in_changes_between_members_as_percent_of_their_mean_size": 43.8}, "LDA against r²SCAN+rVV10": {"on_each_member's_sign": {"agree": 3, "disagree": 0}, "on_each_pair's_order": {"agree": 2, "disagree": 0, "too_close_to_tell": 1}, "mean_difference": 0.0373, "mean_absolute_difference_as_percent_of_the_mean_size": 41.8, "mean_absolute_difference_in_changes_between_members_as_percent_of_their_mean_size": 50.8}, "HSE06 against r²SCAN+rVV10": {"on_each_member's_sign": {"agree": 3, "disagree": 0}, "on_each_pair's_order": {"agree": 2, "disagree": 0, "too_close_to_tell": 1}, "mean_difference": 0.0297, "mean_absolute_difference_as_percent_of_the_mean_size": 33.2, "mean_absolute_difference_in_changes_between_members_as_percent_of_their_mean_size": 15.6}}}, {"quantity": "the barrier of the step through the defect, as the mean of its two directions, less the clean wall's, in eV", "methods_and_checks": ["Plane-wave PAW DFT at 0 K in the DFT code. The structures are r²SCAN+rVV10's, and the other methods are single points on those. These barriers are for a periodic cell, and none has been checked against a measurement. In AlN eight defects' effects on one changed by 100% of their mean size, on average, in a cell of twice the area. The wall was held flat, so that all the rows of atoms in one plane reverse together. A wall that moves row by row meets lower barriers."], "members": [{"member": "Fe in place of Ti paired with a vacancy of O, with a charge of +1", "note": "Deep in A the defect shifted 1 of the rows beside it by over a third of a reversal. ", "r²SCAN+rVV10": -0.145, "r²SCAN": -0.148, "PBEsol": -0.145, "LDA": -0.149, "HSE06": -0.154}, {"member": "Mg in place of Ti paired with a vacancy of O, neutral", "note": "Deep in A the defect shifted 1 of the rows beside it by over a third of a reversal. ", "r²SCAN+rVV10": -0.159, "r²SCAN": -0.163, "PBEsol": -0.155, "LDA": -0.159, "HSE06": -0.172}], "agreement": {"margin": 0.02, "all methods": {"on_each_member's_sign": {"agree": 2, "disagree": 0}, "on_each_pair's_order": {"agree": 0, "disagree": 0, "too_close_to_tell": 1}}, "r²SCAN against r²SCAN+rVV10": {"on_each_member's_sign": {"agree": 2, "disagree": 0}, "on_each_pair's_order": {"agree": 0, "disagree": 0, "too_close_to_tell": 1}, "mean_difference": -0.0035, "mean_absolute_difference_as_percent_of_the_mean_size": 2.3, "mean_absolute_difference_in_changes_between_members_as_percent_of_their_mean_size": null}, "PBEsol against r²SCAN+rVV10": {"on_each_member's_sign": {"agree": 2, "disagree": 0}, "on_each_pair's_order": {"agree": 0, "disagree": 0, "too_close_to_tell": 1}, "mean_difference": 0.002, "mean_absolute_difference_as_percent_of_the_mean_size": 1.3, "mean_absolute_difference_in_changes_between_members_as_percent_of_their_mean_size": null}, "LDA against r²SCAN+rVV10": {"on_each_member's_sign": {"agree": 2, "disagree": 0}, "on_each_pair's_order": {"agree": 0, "disagree": 0, "too_close_to_tell": 1}, "mean_difference": -0.002, "mean_absolute_difference_as_percent_of_the_mean_size": 1.3, "mean_absolute_difference_in_changes_between_members_as_percent_of_their_mean_size": null}, "HSE06 against r²SCAN+rVV10": {"on_each_member's_sign": {"agree": 2, "disagree": 0}, "on_each_pair's_order": {"agree": 0, "disagree": 0, "too_close_to_tell": 1}, "mean_difference": -0.011, "mean_absolute_difference_as_percent_of_the_mean_size": 7.2, "mean_absolute_difference_in_changes_between_members_as_percent_of_their_mean_size": null}}}, {"quantity": "the highest climb to pass the defect, in the harder direction, less the clean wall's barrier, in eV", "methods_and_checks": ["Plane-wave PAW DFT at 0 K in the DFT code. The structures are r²SCAN+rVV10's, and the other methods are single points on those. These barriers are for a periodic cell, and none has been checked against a measurement. In AlN eight defects' effects on one changed by 100% of their mean size, on average, in a cell of twice the area. The wall was held flat, so that all the rows of atoms in one plane reverse together. A wall that moves row by row meets lower barriers."], "members": [{"member": "Fe in place of Ti paired with a vacancy of O, with a charge of +1", "note": "Deep in A the defect shifted 1 of the rows beside it by over a third of a reversal. ", "r²SCAN+rVV10": 0.29, "r²SCAN": 0.295, "PBEsol": 0.26, "LDA": 0.294, "HSE06": 0.328}, {"member": "Mg in place of Ti paired with a vacancy of O, neutral", "note": "Deep in A the defect shifted 1 of the rows beside it by over a third of a reversal. ", "r²SCAN+rVV10": 0.301, "r²SCAN": 0.308, "PBEsol": 0.27, "LDA": 0.313, "HSE06": 0.352}, {"member": "Mn in place of Ti paired with a vacancy of O, neutral", "note": "In PBEsol the filled and empty levels of one structure lie only 0.02 eV apart, so its charges may not be where they are named. In LDA the filled and empty levels of one structure lie only 0.01 eV apart, so its charges may not be where they are named. Deep in A the defect shifted 1 of the rows beside it by over a third of a reversal. From 1 of its places all or part of the flat wall leant or moved, as it relaxed or in the search for lower forms.", "r²SCAN+rVV10": 0.332, "r²SCAN": 0.338, "PBEsol": 0.298, "LDA": 0.332, "HSE06": 0.373}], "agreement": {"margin": 0.02, "all methods": {"on_each_member's_sign": {"agree": 3, "disagree": 0}, "on_each_pair's_order": {"agree": 1, "disagree": 0, "too_close_to_tell": 2}}, "r²SCAN against r²SCAN+rVV10": {"on_each_member's_sign": {"agree": 3, "disagree": 0}, "on_each_pair's_order": {"agree": 2, "disagree": 0, "too_close_to_tell": 1}, "mean_difference": 0.006, "mean_absolute_difference_as_percent_of_the_mean_size": 2.0, "mean_absolute_difference_in_changes_between_members_as_percent_of_their_mean_size": 4.8}, "PBEsol against r²SCAN+rVV10": {"on_each_member's_sign": {"agree": 3, "disagree": 0}, "on_each_pair's_order": {"agree": 2, "disagree": 0, "too_close_to_tell": 1}, "mean_difference": -0.0317, "mean_absolute_difference_as_percent_of_the_mean_size": 10.3, "mean_absolute_difference_in_changes_between_members_as_percent_of_their_mean_size": 9.5}, "LDA against r²SCAN+rVV10": {"on_each_member's_sign": {"agree": 3, "disagree": 0}, "on_each_pair's_order": {"agree": 1, "disagree": 0, "too_close_to_tell": 2}, "mean_difference": 0.00533, "mean_absolute_difference_as_percent_of_the_mean_size": 1.7, "mean_absolute_difference_in_changes_between_members_as_percent_of_their_mean_size": 28.6}, "HSE06 against r²SCAN+rVV10": {"on_each_member's_sign": {"agree": 3, "disagree": 0}, "on_each_pair's_order": {"agree": 2, "disagree": 0, "too_close_to_tell": 1}, "mean_difference": 0.0433, "mean_absolute_difference_as_percent_of_the_mean_size": 14.1, "mean_absolute_difference_in_changes_between_members_as_percent_of_their_mean_size": 31.0}}}]}